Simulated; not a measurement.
{"formula": "InAl7N8", "space_group": "Cm", "property": "point defect", "of": {"defect": "interstitial N"}, "method": {"name": "r²SCAN supercell at one k-point, searched from several starting structures in PBEsol, relaxed in VASP, given its energies by single points in our DFT code, corrected for its size, and set against HSE06's band edges, with VASP's changes of energy in a larger supercell of 128 atoms", "program": "VASP 6.6.1 for the supercells' structures, with our DFT code for their energies, our DFT code for the band edges and the permittivity, and pydefect 0.10.1 for the correction", "known_error": "This sort of defect wasn't checked systematically, but donors' levels deeper than 0.1 eV were 0.4 eV from measured ones on average, and anion vacancies' 0.6 eV; formation energies were 0.5 eV off for Schottky and Frenkel pairs, nearly all in halides, and a like calculation of neutral oxygen vacancies was 0.8 eV off; those tests had no larger supercell. All those tests but the oxygen vacancies' had VASP's energies for the supercells, and not our DFT code's. The cells weren't relaxed again in our DFT code, which would usually change the energies only slightly. A capture's relaxation and emission peak are more sensitive to that."}, "notes": ["Charges from +3 to −3 were calculated, in a supercell of 64 atoms whose images lie 9.8 Å apart. There, at one mean-value k-point, away from Γ, VASP relaxed 103 defect structures with PBEsol, and then, with r²SCAN, the best at each charge that the defect held. A relaxation stops, often at its first step in the second functional, once it is predicted to gain under 4 meV more in the first or 8 meV in the second, and that gain is counted. One that runs out of steps may have up to 50 meV left. The size correction (after Kumagai and Oba) uses a static permittivity of 8.2 to 9.5 by axis.", "The remaining notes are on the crystal's structure and ground state.", "The gap in r²SCAN is typically 20 to 30% too narrow, by our tests."], "caution": "Some of these results are doubtful; see the notes after them.", "values": {"host_band_gap_eV": 4.53, "stable_charges": null, "transition_levels": [{"charges": "+3/+2", "above_valence_band_eV": 0.07, "below_conduction_band_eV": 4.46}, {"charges": "+2/0", "above_valence_band_eV": null, "below_conduction_band_eV": null}, {"charges": "0/-1", "above_valence_band_eV": 2.6, "below_conduction_band_eV": 1.93}], "formation_energy_with_fermi_level_at_valence_band_top_eV": {"+3": 1.08, "+2": 1.15, "0": 4.09, "-1": 6.69, "-2": 11.91, "-3": 16.46}, "formation_energy_with_fermi_level_in_mid_gap_eV": 4.09, "growth_for_these_energies": {"chemical_potentials_from_elements_at_0_K_eV": {"N": -0.2}, "in_equilibrium_with": ["the phases into which the crystal would decompose, in its place", "elemental In", "solid AlN from the Materials Project"]}, "unpaired_electrons": {"+3": 0, "+2": 1, "0": 1, "-1": 0}, "capture_of_a_carrier": {"charge_before": -1, "captures": "hole", "zero_phonon_line_eV": 2.6, "relaxation_energy_eV": 1.17, "mean_phonon_energy_meV": null, "huang_rhys_factor": null, "classical_barrier_to_nonradiative_capture_eV": null, "emission_peak_if_radiative_eV": 1.43, "emission_width_at_300_K_eV": 0.72}}, "structure": {"cell": {"a": 10.17, "b": 6.314, "c": 7.463, "beta": 132.77}, "sites": [["In", "2a", 0, 0, 0], ["Al", "2a", 0.0872, 0, 0.6678], ["Al", "2a", 0.5007, 0, 0.0077], ["Al", "2a", 0.5767, 0, 0.6676], ["Al", "4b", 0.2497, 0.2528, 0.5039], ["Al", "4b", 0.3372, 0.2498, 0.1753], ["N", "2a", 0.2086, 0, 0.0022], ["N", "2a", 0.277, 0, 0.6696], ["N", "2a", 0.6919, 0, 0.0059], ["N", "2a", 0.7505, 0, 0.6437], ["N", "4b", 0.0273, 0.2674, 0.1858], ["N", "4b", 0.4389, 0.2528, 0.5055]], "relaxed_in": "r²SCAN", "starting_structure": "an ordered model of a disordered alloy, made by putting other elements into a structure from the Materials Project or the Crystallography Open Database and relaxing it with the learned potential PET-OMat"}, "ground_state": {"method": "r²SCAN", "program": "our DFT code", "energy_above_hull_meV_per_atom": 46, "magnetic_order": "none"}, "notes_on_the_results": {"notes": ["Aligned by the mean electrostatic potential, HSE06's valence-band top lies 0.64 eV below r²SCAN's, and its conduction-band bottom 0.08 eV above r²SCAN's, whose gap is 3.81 eV with the supercell's settings. Unless it is said below, a deep level stays put while those edges move, so its depth changes by that edge's shift.", "The formation energies and levels are from single points in our DFT code with r²SCAN, at the same k-point, on the structures that VASP relaxed: the perfect cell's and the defect's at charges of +3, +2, +1, 0, −1, −2 and −3. The elements' energies are our DFT code's too, as the chemical potentials are. The structures, the spins, the orbitals that decide which states count, the changes in the larger supercell and the relaxation that follows a capture are VASP's. So are r²SCAN's own gap and band edges above.", "With r²SCAN, VASP also relaxed the states that are stable or nearly so in a larger supercell, of 128 atoms whose images lie 12.0 Å apart, and corrected them likewise. That changed their energies by −0.01 eV at +3, −0.04 eV at +2, −0.04 eV at +1, +0.07 eV at 0 and +0.09 eV at −1. The results include those changes, while the structures, the relaxation that follows a capture and any other state's energy are the first cell's. Counting from the valence-band top, the first cell alone gave (+3/+2) at 0.10 eV; (+2/0) at 1.41 eV; (0/−1) at 2.57 eV. Not all of that is settled.", "At a charge of −1, it has 1 N at 1.52 Å and 1 Al at 1.77 Å. At a charge of 0, with one unpaired electron and 65% of the atoms' spin on one N, it has 1 N at 1.41 Å. At a charge of +2, with one unpaired electron and 59% of the atoms' spin on one N, it has 1 N at 1.20 Å, and one Al atom has moved 0.7 Å away from it. At a charge of +3, it has 1 N at 1.14 Å, and one Al atom has moved 0.8 Å away from it.", "At a charge of −3 it or the atoms near it can rearrange, but the best such structure that was found misses being stable by 0.71 eV where it comes nearest: it has 5 Al at 1.85 to 2.07 Å and 1 In at 2.34 Å.", "By these energies the crystal can't form from N₂ at 1000 K and 1 bar (−1.03 eV for N), so, of the growths that its competing phases allow, the one that needs the least of that gas is taken, whether or not it is the best. These energies put the crystal 46 meV per atom above its competing phases of other formulas, so it is taken as level with them, which narrows the chemical potentials' range or fixes them. From its element at 0 K, whatever else that would form, it costs 0.20 eV less.", "At a charge of −1 the defect can capture a hole from the valence-band top, which frees 2.60 eV. The atoms then rearrange, by 17.0 amu^½ Å in mass-weighted distance, and give 1.17 eV to phonons, so the emission peaks at 1.43 eV. Of that relaxation, 0.23 eV is the correction for the cell's size, mostly for the ions' polarisation beyond it. The motion and its forces are only those within the cell. An atom moves by 1.5 Å or more, so that distance is too long if a like site lies nearer. By the forces that set off that motion, the phonons' mean energy is 72 meV, and so the Huang–Rhys factor is 16. That makes the band 0.68 eV wide at half its height in the cold, and 0.72 eV at 300 K. The two states' parabolas cross 0.44 eV up, which is the classical barrier to capture without light. Any error in HSE06's gap passes into these energies. One pair of parabolas doesn't describe so long a move, so the phonons' energy, the Huang–Rhys factor and the barrier can't be trusted. In our tests in GaN, this method's emission peaks were 0.15 to 0.9 eV too low.", "That near the valence-band top, and at so high a charge, (+3/+2) may not lie in the gap at all, given the error of the correction for the cell's size.", "A separate search, for the crystal's doping limits, found this defect lower in the first supercell, with a formation energy at the valence-band top of 1.88 eV at a charge of +1 (for a charged state, that is VASP's energy plus the two codes' difference in this study). So which charges are stable isn't settled, nor is any level or energy that this undercuts.", "These numbers aren't settled, and are only for information. The charges that came out stable are +3, +2, 0 and −1. With the Fermi level at the valence-band top, the formation energy came out at 2.65 eV at a charge of +1. Counted from the valence-band top, the runs put the level (+2/0) at 1.47 eV.", "The size correction reaches 2.3 eV in the first supercell, so the energy at a charge of +3 and −3 is less sure. The level (+3/+2) lies inside r²SCAN's own valence band, and would leave the gap if it moved with that edge to HSE06's. Each charge's spin was chosen in PBEsol, at a k-point that splits degenerate levels, so a higher one may be the true one. Only its likeliest places were calculated, so a lower one may have been missed. Only the nearest neighbours are listed, so longer bonds may be left out. HSE06 often makes so wide a gap too narrow, by a few tenths of an eV or, in the widest, by over 2 eV, so levels may lie further from one edge or both than is given, and one just inside the true gap may be missed. The edges' error also passes into the formation energies of charged states, and of those with a shallow or localised carrier."]}, "run_times": {"this_property": ["Our DFT code, r²SCAN single point, 9 runs: from 10 s (16 atoms, 63 k-points) to 43 s (65 atoms, 1 k-point, spin-polarised, charged cell) on 4 vCPUs, summing to 4.3 min.", "Our DFT code, HSE06 single point (16 atoms, 32 k-points): 27 s on 16 vCPUs (AMD EPYC).", "Our DFT code, r²SCAN single point with band energies (16 atoms, 108 k-points, bands at 4 k-points): 10 s on 4 vCPUs (AMD EPYC).", "Our DFT code, r²SCAN DFPT Γ-point phonons, permittivity and Born charges with their ground state (16 atoms, 63 k-points, 63-point k-mesh for the density and further k-points of its own for the field's response): 34 s on 16 vCPUs (Intel Xeon).", "pydefect, finite-size charge corrections, 111 runs: 2 to 4 s each on 4 vCPUs, summing to 4.4 min.", "Its runs, timed or not, include those on the perfect crystal, and any on an element, but not those behind its hull of competing phases."]}}